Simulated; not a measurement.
{"formula": "TiPt6Cu3", "space_group": "P2_1/m", "property": "electric field gradients and quadrupole couplings", "method": {"name": "r²SCAN", "program": "dft", "known_error": "These runs use's own PAW data, which differ from the ground state's."}, "notes": ["The gradients are for atoms at rest. Vzz is the tensor's principal value of largest size. A coupling is the size of eQVzz/h, for the isotope's tabulated quadrupole moment Q (Stone, IAEA, INDC(NDS)-0833, 2021). A site's number counts its element's sites in the structure's order.", "Spin–orbit coupling is left out, which can move the gradients at and beside Pt. In our tests it moved some heavy elements' by next to nothing, and Bi's in Bi₂Se₃ by over half."], "caution": "Some of these results are doubtful; see the notes after them.", "values": {"sites": {"Ti": {"Vzz_1e21_V_per_m2": 1.08, "asymmetry": 0.98, "isotope": "49Ti", "quadrupole_coupling_size_MHz": 6.46, "highest_NQR_line_MHz": 1.24}, "Pt1": {"Vzz_1e21_V_per_m2": 14.3, "asymmetry": 0.54, "Vzz_axis": "at 59° to its shortest bond (to Cu)"}, "Pt2": {"Vzz_1e21_V_per_m2": 8.02, "asymmetry": 0.81, "Vzz_axis": "along a"}, "Pt3": {"Vzz_1e21_V_per_m2": 4.44, "asymmetry": 0.63, "Vzz_axis": "at 42° to its shortest bond (to Cu)"}, "Pt4": {"Vzz_1e21_V_per_m2": 13.1, "asymmetry": 0.41, "Vzz_axis": "at 48° to its shortest bond (to Cu)"}, "Pt5": {"Vzz_1e21_V_per_m2": -9.64, "asymmetry": 0.56, "Vzz_axis": "at 85° to its shortest bond (to Ti)"}, "Pt6": {"Vzz_1e21_V_per_m2": 5.56, "asymmetry": 0.15, "Vzz_axis": "at 16° to its shortest bond (to Ti)"}, "Cu1": {"Vzz_1e21_V_per_m2": 0.46, "asymmetry": 0.15, "isotope": "63Cu", "quadrupole_coupling_size_MHz": 2.46, "highest_NQR_line_MHz": 1.23}, "Cu2": {"Vzz_1e21_V_per_m2": -0.88, "asymmetry": 0.0, "isotope": "63Cu", "quadrupole_coupling_size_MHz": 4.66, "highest_NQR_line_MHz": 2.33}, "Cu3": {"Vzz_1e21_V_per_m2": -0.92, "asymmetry": 0.02, "isotope": "63Cu", "quadrupole_coupling_size_MHz": 4.92, "highest_NQR_line_MHz": 2.46}}}, "structure": {"cell": {"a": 8.347, "b": 3.9, "c": 8.748, "beta": 93.4}, "sites": [["Ti", "2e", 0.0643, 0.25, 0.3827], ["Pt", "2e", 0.1462, 0.25, 0.6957], ["Pt", "2e", 0.3662, 0.25, 0.3085], ["Pt", "2e", 0.5439, 0.25, 0.8995], ["Pt", "2e", 0.7478, 0.25, 0.492], ["Pt", "2e", 0.8443, 0.25, 0.793], ["Pt", "2e", 0.9445, 0.25, 0.0981], ["Cu", "2e", 0.2542, 0.25, 0.0013], ["Cu", "2e", 0.4465, 0.25, 0.6045], ["Cu", "2e", 0.6526, 0.25, 0.1937]], "relaxed_in": "r²SCAN", "starting_structure": "a calculated one from the Alexandria database"}, "ground_state": {"method": "r²SCAN", "program": "dft", "energy_above_hull_meV_per_atom": 39, "magnetic_order": "none"}, "notes_on_the_results": {"notes": ["By Löwdin's projections in the DFT code, Pt1's d orbitals hold 9.00 electrons, and dxy + dx²−y² − (dxz + dyz)/2 − dz² is −0.05, with z along the axis of Vzz; Pt4's d orbitals hold 9.02 electrons, and dxy + dx²−y² − (dxz + dyz)/2 − dz² is −0.05, with z along the axis of Vzz; Pt5's d orbitals hold 8.95 electrons, and dxy + dx²−y² − (dxz + dyz)/2 − dz² is +0.01, with z along the axis of Vzz. These counts move charge from anions to cations, so they compare only between sites with like neighbours, and to about 0.03 electron. A positive imbalance makes Vzz more positive, but uneven p orbitals, which aren't counted, often outweigh it.", "The gradient at Pt1, Pt2, Pt3, Pt4, Pt5 and Pt6 is what is left of large parts that cancel.", "At Ti, Cu1, Cu2 and Cu3, a coarser mesh of k-points may change the gradient by up to a quarter, or by 0.04 × 10²¹ V/m² where it is small.", "We haven't compared a gradient at Pt1, Pt2, Pt3, Pt4, Pt5 and Pt6 with measurement, so the known error doesn't cover it.", "Where the asymmetry is near 1, Vzz's sign and axis say little."]}, "run_times": {"this_property": ["r²SCAN single point with electric field gradients (20 atoms, 672 k-points): 2.4 min on 16 vCPUs (Intel Xeon).", "r²SCAN single point with electric field gradients on a coarser k-mesh as a check (20 atoms, 330 k-points): 31 s on 16 vCPUs (Intel Xeon).", "r²SCAN single point (20 atoms, 330 k-points): 2.0 min on 16 vCPUs (Intel Xeon).", "Together these used 79 vCPU-minutes."]}}